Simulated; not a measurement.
{"subject": "Diffusion of one V adatom at a close-packed step of V(110)", "series": ["Adatoms at a close-packed step of V(110), in which the adatom changes", "V adatoms at a close-packed step of metals' bcc (110) faces, in which the substrate's metal changes", "Metals' own adatoms at a close-packed step of metals' bcc (110) faces, in which the metal changes"], "substrate": "The cell has V₈₀ and one adatom, in 10.25 × 11.07 Å at 90°, and is 24.1 Å high. It was cut from the bcc crystal (a = 2.959 Å in PBEsol), with close-packed rows along x, and its lowest 40 atoms are held. The slab is the vicinal (5 4 1) face, whose straight steps have no kinks and lie only four or five rows apart. In PBEsol the slab's moments of over 0.3 μB are all parallel. The clean slab was relaxed in each semilocal method, also from one random shake, which found nothing lower by over 0.02 eV. No other reconstruction was tried, whatever the real face does.", "method": {"PBEsol": "Plane-wave PAW in the DFT code, with a cutoff of 420 eV (the middle of a smooth one), 3 × 3 k-points centred on Γ, Gaussian smearing of 0.15 eV extrapolated to zero, and a dipole correction. Spin is collinear, with a free moment. Each site and saddle is converged to 0.03 eV/Å on DFT's own forces, and each saddle's DFT curvature along its path is negative or nearly zero, unless a doubt says otherwise. Forces had an SCF tolerance of 1e-6 eV an atom, which is looser than the default. Each energy had the default, and the program's search for lower electronic states. In a magnetic slab that search keeps the order of the slab's moments.", "r²SCAN+rVV10": "Converged in the same way at its own lattice constant (+0.6%), with a cutoff of 450 eV. PBEsol's points didn't give its barriers, so it had a search of its own, from those paths.", "RPBE": "Converged in the same way at its own lattice constant (+2.1%), with a cutoff of 420 eV. Its points began at PBEsol's, and it had no search of its own for other sites or paths.", "search": "The learned potential PET-OMat-S v1.0.0, corrected to this case's 50 PBEsol points, proposed the structures. From 21 unlike places it found 4 sites and traced 3 paths between sites, and 1 exchange with one surface atom, of which DFT followed the lowest if it came within about 0.6 eV of the hops. Every energy here is DFT's, but which sites a saddle joins, and the stability of each point in other directions, rest on that corrected potential.", "left_out": "The energies have no zero-point or thermal part, and no spin–orbit coupling. The cell is neutral, and the surface has no defects but those named."}, "known_errors": ["Against 5 measured barriers along steps, r²SCAN+rVV10's median error is 35% (0.27 eV), and against 10 measured Ehrlich–Schwoebel barriers it is 0.15 eV (120% of their mean size), with 0.68 eV the worst. PBEsol's are 39% and 136%, and RPBE's 30% and 98%. Always guessing the median measured value would err by 18% and 0.05 eV (44%), so both miss our marks. It was noticed afterwards that one measured descent probably counts from a trap at the step's brink. Counted so, r²SCAN+rVV10's median error falls to 0.10 eV (85%), which still misses. Real steps have kinks, at which descent can be easier. On flat faces, mostly of metals, r²SCAN+rVV10's barriers have a median error of 26% against 87 measurements, which misses our mark of 20%.", "Against 26 measured adsorption energies of metal atoms, nearly all on metals, r²SCAN+rVV10's median error is 26% (0.53 eV; always guessing the measured median gives 15%), and it binds too strongly in 21. That misses our mark of 10%.", "A harder search from other starts, begun on another potential, was made for 7 random cases of this sort (1 slower one had not ended, and may do worse). It changed none of 27 barriers by over 0.03 eV, and 1 more had a value in only one of the searches. Rearranged structures are only met by chance, and it met one over 0.1 eV below the usual search's lowest in none of those cases.", "In 4 random cases at steps, one more layer with a finer k-mesh and more vacuum changed barriers by a mean of 0.02 eV (4% of their mean size) and at most 0.05 eV, and adsorption energies by a mean of 0.01 eV (1% or less of their mean size) and at most 0.01 eV. It changed one case's Ehrlich–Schwoebel barriers by more, from +0.09 to -0.06 eV by a hop, and from -0.07 to -0.16 by exchange. Wider terraces weren't tried. "], "meanings": "An adsorption energy is from the clean slab and the free atom, and is negative where the atom binds. The terrace's hop runs along the step, between the first and second rows behind the edge's own. A barrier for descending counts from the lowest site at the brink, or from the terrace's if the brink has none. An Ehrlich–Schwoebel barrier is the descent's saddle less that of the terrace's hop. In an exchange the adatom takes the place of an atom of the edge, and pushes it out to the step's foot. Exchange on the terrace and along the foot isn't covered, though on some (100) faces it is the terrace's easier move.", "doubts": ["Some of these results are doubtful; see the notes after them."], "energies_eV": {"barrier for hopping on the terrace": {"PBEsol": 0.108, "RPBE": 0.119}, "barrier for hopping along the step's foot": {"PBEsol": 0.191, "r²SCAN+rVV10": 0.205, "RPBE": 0.204}, "barrier for descending by a hop": {"PBEsol": 1.233, "r²SCAN+rVV10": 1.415, "RPBE": 1.248}, "Ehrlich–Schwoebel barrier, by a hop": {"PBEsol": 1.078, "RPBE": 1.291}, "barrier for descending by exchange": {"PBEsol": 0.224, "r²SCAN+rVV10": 0.454, "RPBE": 0.312}, "Ehrlich–Schwoebel barrier, by exchange": {"PBEsol": 0.07, "RPBE": 0.355}, "energy at the step's foot, from the terrace": {"RPBE": -0.585}, "adsorption energy at the step's foot": {"PBEsol": -5.718, "r²SCAN+rVV10": -4.74, "RPBE": -4.649}}, "not_found": ["r²SCAN+rVV10 has no barrier for hopping on the terrace, as its search found no stable site or no path for that."], "agreement_between_methods": ["The barrier for hopping along the step's foot spans 0.014 eV among these 3 methods, or 7% of their mean size.", "The adsorption energy at the step's foot spans 1.069 eV among these 3 methods, or 21% of their mean size.", "Of descent by a hop and descent by exchange, descent by exchange is lower in PBEsol, r²SCAN+rVV10 and RPBE.", "They agree on the sign of each energy that more than one of them gives."], "rates_per_second": {"about": "At 25, 100, 250 and 400 °C, for crossing one copy of that saddle from the site that its barrier counts from, by transition-state theory with no tunnelling or recrossing. Every method takes PBEsol's prefactors, which treat the adatom alone, on a held slab, as a quantum harmonic oscillator. The prefactors haven't been checked against measurements, and an error of 0.1 eV in a barrier changes a rate 49-fold at 25 °C and 5.6-fold at 400 °C.", "hopping on the terrace": {"prefactor": "2.5e12, 2.5e12, 2.4e12, 2.4e12 (from vibrations of 2.2, 2.4 and 5.9 THz at the site, and 2.4 and 5.6 THz across the saddle)", "note": "The barrier is under 3 kT from 250 °C in PBEsol and RPBE. The motion is then no longer by separate hops, and the rate is only a scale.", "PBEsol": "3.7e10, 8.5e10, 2.2e11, 3.8e11", "RPBE": "2.4e10, 6.1e10, 1.7e11, 3.1e11", "fastest_over_slowest": "1.5, 1.4, 1.3, 1.2"}, "hopping along the step's foot": {"prefactor": "3.2e12, 3.2e12, 3.2e12, 3.2e12 (from vibrations of 2.8, 3.5 and 7.0 THz at the site, and 3.5 and 6.2 THz across the saddle)", "PBEsol": "1.9e9, 8.4e9, 4.6e10, 1.2e11", "r²SCAN+rVV10": "1.1e9, 5.4e9, 3.3e10, 9.2e10", "RPBE": "1.1e9, 5.6e9, 3.4e10, 9.4e10", "fastest_over_slowest": "1.7, 1.5, 1.4, 1.3"}, "descending by a hop": {"prefactor": "2.9e12, 2.9e12, 2.9e12, 2.9e12 (from vibrations of 3.2, 4.1 and 8.1 THz at the site, and 3.8 and 9.2 THz across the saddle)", "PBEsol": "4.2e-9, 6.5e-5, 3.9e0, 1.7e3", "r²SCAN+rVV10": "3.5e-12, 2.3e-7, 6.9e-2, 7.5e1", "RPBE": "2.3e-9, 4.1e-5, 2.8e0, 1.3e3", "fastest_over_slowest": "1.2e3, 2.9e2, 57, 23"}, "descending by exchange": {"prefactor": "2.5e12, 2.5e12, 2.4e12, 2.4e12 (assumed to be that for hopping on the terrace, so these rates may be tenfold off or more)", "PBEsol": "4.0e8, 2.3e9, 1.7e10, 5.1e10", "r²SCAN+rVV10": "5.2e4, 1.8e6, 1.0e8, 9.7e8", "RPBE": "1.3e7, 1.5e8, 2.4e9, 1.1e10", "fastest_over_slowest": "7.7e3, 1.3e3, 1.6e2, 53"}}, "sites_and_saddles_in_PBEsol": {"terrace site": {"nearest_neighbours_A": "1 V at 2.24, 1 V at 2.34, 1 V at 2.62", "distance_beyond_the_edge's_row_A": -3.72, "height_over_the_edge's_row_A": 1.81, "most_displaced_atom_of_the_slab": "V, by 0.17 Å", "adatom's_Bader_charge_e": -0.01, "adatom's_Hirshfeld_moment_muB_along_the_top_layer's": 1.64, "change_in_the_work_function_eV": -0.36, "atoms_around_the_adatom_A": "V 0.00 0.00 0.00; V 0.87 0.72 -1.93; V -0.83 -1.63 -1.45; V -1.71 0.77 -1.83; V 1.70 -1.67 -1.38; V 0.00 -0.82 -3.64; V 0.00 3.11 -2.18; V 3.46 0.68 -1.79; V -3.42 -1.61 -1.37; V 0.13 -4.02 -1.08"}, "saddle on the terrace": {"energy_over_the_terrace_site_eV": 0.108, "nearest_neighbours_A": "1 V at 2.18, 1 V at 2.33", "distance_beyond_the_edge's_row_A": -3.69, "height_over_the_edge's_row_A": 1.85, "most_displaced_atom_of_the_slab": "V, by 0.25 Å", "adatom's_Bader_charge_e": 0.03, "adatom's_Hirshfeld_moment_muB_along_the_top_layer's": 1.8, "change_in_the_work_function_eV": -0.36, "adatom's_rough_share_of_the_motion_along_the_path": 0.94, "atoms_around_the_adatom_A": "V 0.00 0.00 0.00; V -0.35 0.80 -2.00; V 0.57 -1.69 -1.49; V -1.97 -1.52 -1.41; V 2.19 0.66 -1.80; V -2.89 0.77 -1.86; V 3.10 -1.65 -1.42; V -1.20 -0.79 -3.67; V 1.40 -0.79 -3.65; V 1.43 3.09 -2.21; V -1.19 3.21 -2.24; V -1.15 -3.77 -1.10"}, "site at the brink": {"energy_over_the_terrace_site_eV": -0.047, "nearest_neighbours_A": "1 V at 1.93", "distance_beyond_the_edge's_row_A": -0.86, "height_over_the_edge's_row_A": 1.62, "most_displaced_atom_of_the_slab": "V, by 0.25 Å", "adatom's_Bader_charge_e": -0.07, "adatom's_Hirshfeld_moment_muB_along_the_top_layer's": -0.03, "change_in_the_work_function_eV": -0.25, "atoms_around_the_adatom_A": "V 0.00 0.00 0.00; V -0.54 -1.29 -1.33; V 1.11 1.15 -1.83; V -1.48 1.21 -1.74; V 2.00 -1.22 -1.36; V -3.19 -0.91 -1.36; V 0.30 -0.39 -3.56; V 3.64 1.12 -1.71; V -2.30 -0.35 -3.47; V 0.22 3.57 -2.17"}, "saddle of the descent by a hop": {"energy_over_the_terrace_site_eV": 1.186, "nearest_neighbours_A": "1 V at 1.80", "distance_beyond_the_edge's_row_A": 0.45, "height_over_the_edge's_row_A": 1.37, "most_displaced_atom_of_the_slab": "V, by 0.46 Å", "adatom's_Bader_charge_e": 0.12, "adatom's_Hirshfeld_moment_muB_along_the_top_layer's": -0.03, "change_in_the_work_function_eV": -0.3, "adatom's_rough_share_of_the_motion_along_the_path": 0.82, "atoms_around_the_adatom_A": "V 0.00 0.00 0.00; V 1.20 0.17 -1.33; V -1.58 0.32 -1.61; V 0.21 2.54 -1.69; V 0.19 -1.49 -2.99; V -0.58 1.00 -3.54; V -2.40 2.66 -1.73; V 2.04 0.97 -3.47; V -2.37 -1.50 -3.06; V 2.80 2.60 -1.73"}, "saddle of the descent by exchange": {"energy_over_the_terrace_site_eV": 0.178, "nearest_neighbours_A": "1 V at 2.01", "distance_beyond_the_edge's_row_A": -0.71, "height_over_the_edge's_row_A": 1.12, "most_displaced_atom_of_the_slab": "V, by 0.85 Å", "adatom's_Bader_charge_e": -0.12, "adatom's_Hirshfeld_moment_muB_along_the_top_layer's": 0.0, "change_in_the_work_function_eV": -0.17, "adatom's_rough_share_of_the_motion_along_the_path": 0.45, "atoms_around_the_adatom_A": "V 0.00 0.00 0.00; V -0.44 -1.75 -0.88; V -1.29 1.55 -1.35; V 1.40 1.54 -1.30; V 2.14 -0.94 -0.91; V 0.47 -0.15 -2.87; V -2.92 -0.68 -0.92; V -2.08 -0.13 -2.99; V 1.40 -2.56 -2.58; V -1.28 -2.61 -2.75; V -0.37 2.30 -3.45"}, "site at the step's foot": {"nearest_neighbours_A": "1 V at 2.30, 1 V at 2.33, 1 V at 2.50, 1 V at 2.54", "distance_beyond_the_edge's_row_A": 2.34, "height_over_the_edge's_row_A": -0.16, "most_displaced_atom_of_the_slab": "V, by 0.13 Å", "adatom's_Bader_charge_e": -0.09, "adatom's_Hirshfeld_moment_muB_along_the_top_layer's": -0.03, "change_in_the_work_function_eV": -0.06, "atoms_around_the_adatom_A": "V 0.00 0.00 0.00; V 1.00 0.74 -1.94; V -0.63 -1.66 -1.51; V -0.66 2.40 -0.22; V -1.60 0.71 -1.85; V 1.80 2.26 -0.27; V 1.95 -1.64 -1.42; V 0.17 -0.83 -3.71; V -3.20 -1.62 -1.40; V 0.14 3.14 -2.36; V -3.22 2.24 -0.33; V 3.58 0.72 -1.82; V 0.23 -4.03 -1.01"}, "saddle along the step's foot": {"energy_over_the_terrace_site_eV": -0.695, "nearest_neighbours_A": "1 V at 2.20, 1 V at 2.34, 1 V at 2.42", "distance_beyond_the_edge's_row_A": 2.3, "height_over_the_edge's_row_A": -0.15, "most_displaced_atom_of_the_slab": "V, by 0.15 Å", "adatom's_Bader_charge_e": -0.04, "adatom's_Hirshfeld_moment_muB_along_the_top_layer's": 0.25, "change_in_the_work_function_eV": -0.05, "adatom's_rough_share_of_the_motion_along_the_path": 0.85, "atoms_around_the_adatom_A": "V 0.00 0.00 0.00; V -0.44 0.72 -2.03; V 0.53 -1.73 -1.49; V 0.36 2.39 -0.21; V 2.07 0.68 -1.79; V -2.03 -1.67 -1.41; V -2.04 2.24 -0.27; V -2.97 0.67 -1.87; V 2.92 2.26 -0.26; V 3.09 -1.70 -1.38; V 1.35 -0.86 -3.69; V -1.27 -0.91 -3.70; V 1.26 3.11 -2.35; V -1.31 3.12 -2.36"}}, "clean_surface": {"work_function_eV": {"PBEsol": 4.48, "r²SCAN+rVV10": 4.45, "RPBE": 4.24}, "largest_Hirshfeld_moment_of_an_atom_muB": {"PBEsol": 0.64, "r²SCAN+rVV10": 2.31, "RPBE": 1.67}}, "free_atom": {"moment_muB": {"PBEsol": 5.0, "r²SCAN+rVV10": 5.0, "RPBE": 5.0}, "has_fractional_occupations_in": ["PBEsol"], "note": "Each is that method's lowest state, while the real atom has 3 unpaired electrons (by ASE's table)."}, "notes_on_the_results": {"doubts": ["For the saddle along the step's foot, the program warned in r²SCAN+rVV10 that a lower magnetic order may exist.", "For the clean slab, the program warned in RPBE of saddle point.", "The methods give the adatom unlike spins at its lowest site, with 0.0 μB in PBEsol, 2.2 μB in r²SCAN+rVV10 and 1.5 μB in RPBE."]}, "run_times": ["r²SCAN+rVV10 relaxation of a bulk metal in the DFT code (1 atoms): 10 s on 8 vCPUs (AMD EPYC).", "r²SCAN+rVV10 relaxation of a clean slab (80 atoms): 12,886 s on 16 vCPUs (AMD EPYC).", "PBEsol relaxation of a bulk metal in the DFT code (1 atoms): 11 s on 8 vCPUs (AMD EPYC).", "PBEsol relaxation of a clean slab, 2 runs (80 atoms): 578 to 2,533 s each on 16 vCPUs (Intel Xeon).", "search for sites and paths on the learned potential PET-OMat-S v1.0.0 (81 atoms): 479 s on 8 vCPUs (AMD EPYC).", "PBEsol single points that steer the search in the DFT code, 10 runs (81 atoms): 468 to 1,954 s each on 16 vCPUs (AMD EPYC, Intel Xeon, Intel Xeon 6975P-C, Intel Xeon Platinum 8375C).", "search for sites and paths on the learned potential PET-OMat-S v1.0.0, corrected to the DFT points so far, 9 runs (81 atoms): 156 to 706 s each on 8 vCPUs (AMD EPYC, Intel Xeon).", "PBEsol points that settle a minimum, and its search for lower states, in the DFT code, 3 runs (81 atoms): 841 to 2,384 s each on 16 vCPUs (Intel Xeon).", "PBEsol points that settle a saddle, and its search for lower states, in the DFT code, 4 runs (81 atoms): 1,445 to 7,406 s each on 16 vCPUs (AMD EPYC, Intel Xeon).", "PBEsol single point of a clean slab, with the search for lower states, in the DFT code (80 atoms): 1,131 s on 16 vCPUs (Intel Xeon 6975P-C).", "PBEsol states of a free atom in the DFT code (1 atoms): 22 s on 8 vCPUs (AMD EPYC).", "PBEsol single points for the adatom's vibrations in the DFT code, 6 runs (81 atoms): 709 to 1,609 s each on 16 vCPUs (AMD EPYC 9755, Intel Xeon 6975P-C).", "r²SCAN+rVV10 single point of a clean slab, with the search for lower states, in the DFT code (80 atoms): 1,281 s on 16 vCPUs (AMD EPYC 9755).", "r²SCAN+rVV10 states of a free atom in the DFT code (1 atoms): 68 s on 8 vCPUs (AMD EPYC).", "r²SCAN+rVV10 points that settle a minimum, and its search for lower states, in the DFT code, 3 runs (81 atoms): 2,906 to 3,952 s each on 16 vCPUs (AMD EPYC 9755, Intel Xeon 6975P-C).", "r²SCAN+rVV10 points that settle a saddle, and its search for lower states, in the DFT code, 4 runs (81 atoms): 4,646 to 9,621 s each on 16 vCPUs (AMD EPYC 9755, Intel Xeon 6975P-C).", "r²SCAN+rVV10 single points that steer the search in the DFT code, 6 runs (81 atoms): 24 to 58 s each on one H100.", "r²SCAN+rVV10 points that settle a saddle, and its search for lower states, in the DFT code, 2 runs (81 atoms): 60 to 114 s each on one H100.", "r²SCAN+rVV10 points that settle a minimum, and its search for lower states, in the DFT code, 2 runs (81 atoms): 66 to 100 s each on one H100.", "RPBE relaxation of a bulk metal in the DFT code (1 atoms): 10 s on 8 vCPUs (AMD EPYC).", "RPBE relaxation of a clean slab, 2 runs (80 atoms): 607 to 1,824 s each on 16 vCPUs (AMD EPYC 9755, Intel Xeon 6975P-C).", "RPBE single point of a clean slab, with the search for lower states, in the DFT code (80 atoms): 1,165 s on 16 vCPUs (Intel Xeon 6975P-C).", "RPBE states of a free atom in the DFT code (1 atoms): 31 s on 8 vCPUs (AMD EPYC).", "RPBE points that settle a minimum, and its search for lower states, in the DFT code, 3 runs (81 atoms): 1,473 to 5,756 s each on 16 vCPUs (AMD EPYC 9755, Intel Xeon 6975P-C).", "RPBE points that settle a saddle, and its search for lower states, in the DFT code, 4 runs (81 atoms): 2,034 to 14,230 s each on 16 vCPUs (AMD EPYC 9755, Intel Xeon 6975P-C, Intel Xeon Platinum 8488C)."]}